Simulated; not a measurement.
{"formula": "W2Mn3Fe", "space_group": "R-3m", "property": "a calculation that gave no result", "of": {"calculation": "magnetocrystalline anisotropy", "settings": {"functional": "r2SCAN", "self-consistent": false}}, "method": {"name": "magnetocrystalline anisotropy, for the crystal as relaxed in r²SCAN", "program": "dft"}, "notes": ["The remaining notes are on the crystal's structure and ground state.", "r²SCAN puts the magnetic metals Cr, Fe and Co too low in energy beside many of their compounds, so one that has been made can seem unstable, most of all where that element is among its competing phases.", "r²SCAN can give a metal moments that are too large, or that the real one lacks, and can choose the wrong order."], "caution": "The crystal's structure or ground state is in some doubt; see the notes after the results.", "structure": {"cell": {"a": 4.79, "c": 11.621}, "sites": [["W", "6c", 0, 0, 0.3751], ["Mn", "9d", 0.5, 0, 0.5], ["Fe", "3a", 0, 0, 0]], "relaxed_in": "r²SCAN", "starting_structure": "a calculated one from the Alexandria database"}, "ground_state": {"method": "r²SCAN", "program": "dft", "energy_above_hull_meV_per_atom": 142, "magnetic_order": "antiferromagnetic"}, "notes_on_the_results": {"notes": ["The anisotropy is not settled, since the spins' response to spin–orbit coupling comes out unstable. An unstable response may be the method's fault, or the calculated collinear order may be no minimum.", "The remaining notes are on the crystal's structure and ground state.", "Another structure of this formula, one from OQMD in space group P6_3/mmc, lies 25 meV per atom below the crystal.", "In its magnetic order, a distortion strains the crystal by up to 0.6% and shifts atoms by up to 0.06 Å, which is averaged out in the structure that is given."]}, "run_times": {"this_calculation": ["r²SCAN single point with force-theorem magnetic anisotropy, stopped by an error, 3 runs (12 atoms, 256 k-points, spin-polarised): 68 s to 3.5 min each on 16 vCPUs, summing to 6.3 min."]}}